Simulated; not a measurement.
{"formula": "Y2MnRuSi2", "space_group": "P-4m2", "property": "Bader charges", "method": {"name": "r²SCAN, with Bader's analysis of the density", "program": "our DFT code", "known_error": "In our tests on over 100 crystals, our DFT code's and VASP's mean charges of an element differed by 0.01 e in the median, and by about 0.3 e at most, in perchlorates, where our DFT code's match a calculation with all the electrons."}, "notes": ["A Bader charge is not an oxidation state: in a salt it's usually smaller, and in an alloy it also counts how the atoms share the space.", "Our own script averages the atoms' charges, and gives any maximum of the density on a bond between two like atoms of a non-metal or metalloid to those atoms.", "Electrons between the atoms, as in an electride, count as an atom's unless the density has a maximum there.", "The remaining notes are on the crystal's structure and ground state.", "r²SCAN can give a metal moments that are too large, or that the real one lacks, and can choose the wrong order."], "values": {"mean_charges_e": {"Y": 1.52, "Mn": 0.41, "Ru": -1.04, "Si": -1.21}, "mean_basin_volumes_Å3": {"Y": 17.2, "Mn": 12.4, "Ru": 19.6, "Si": 23.6}}, "structure": {"cell": {"a": 3.99, "c": 7.138}, "sites": [["Y", "2g", 0, 0.5, 0.3344], ["Mn", "1a", 0, 0, 0], ["Ru", "1b", 0.5, 0.5, 0], ["Si", "2g", 0, 0.5, 0.7944]], "relaxed_in": "r²SCAN", "starting_structure": "a calculated one from the Open Quantum Materials Database"}, "ground_state": {"method": "r²SCAN", "program": "our DFT code", "energy_above_hull_meV_per_atom": 7, "magnetic_order": "ferromagnetic"}, "run_times": {"this_property": ["Our DFT code, r²SCAN single point with Bader charges (6 atoms, 810 k-points, spin-polarised): 75 s on 4 vCPUs (AMD EPYC)."]}}